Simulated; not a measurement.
{"material": "amorphous SiO₂/largely crystalline HfO₂ with an oxide layer of 75% Gd and 25% Dy", "family": "dipole layers between amorphous silica and largely crystalline hafnia", "design": {"dopant": "Dy", "codopant": "Gd", "share": 75}, "added_cations_1e14_per_cm2": {"Dy": 1.81, "Gd": 5.44}, "method": "Learned potentials made this structure. NEP89 quenched the two films, and PET-MAD relaxed them, and then, with every mass set to 25 u, melted the middle of the stack at 5000 K, held it at 3200 K for 4.5 ps, cooled it to 1400 K in 9 ps and then to 100 K, and relaxed it. r²SCAN in VASP at 420 eV (PAW, Γ point, dipole correction) then relaxed it for up to 12 steps, towards 0.12 eV/Å. Atoms tagged 0 stayed where the potentials put them, and those tagged 2 moved as one body. A threshold shift is the vacuum step of a blank, which is the same stack with a layer of HfO₂, less this stack's. The learned potential is poor for open 4f shells, so it melted Y in place of Dy, and only the DFT relaxation tells the two apart. There Dy is trivalent, with its 4f electrons held in the core, so their levels are left out of the gap. The learned potential is poor for open 4f shells, so it melted Y in place of Gd, and only the DFT relaxation tells the two apart. There Gd is trivalent, with its 4f electrons held in the core, so their levels are left out of the gap. Our DFT code has no PAW file of Eu, Gd or Yb with 4f in the core, so VASP calculated these cells. The undoped ones are our DFT code's.", "check_against_measurements": "This method missed its check: for six elements, differences between mean shifts were 0.32 V off, where 0.25 was allowed and predicting no change gives 0.44. That supports a large change's direction, and not its size. The other quantities are unchecked. Measured with Dy alone, in other stacks: about −0.25 V from a 1 nm cap, of which an unknown share reached the interface (Van Elshocht et al., Journal of Vacuum Science and Technology B 27, 209, 2009). Measured with Gd alone, in other stacks: about −0.35 V from a cap of unknown dose, though +0.11 V without the gate's silicon overlayer (Caraveo-Frescas et al., Applied Physics Letters, 2012).", "limits": "There is no silicon channel, gate metal or fixed charge, and the layer was put at the interface by hand. The potentials have no explicit long-range electrostatics. PET-MAD's energies favour large dipoles more than r²SCAN's do, so it probably exaggerates differences between layers. The slab's free faces can set its gap. The melt's height is fixed by an assumed volume for each oxide, which the added thickness mostly repeats.", "note": "This is one small glass. Its step scatters from glass to glass by 0.6 to 1.2 V, depending on the layer, so only the mean of many is a prediction. A state's shares are of its weight inside VASP's PAW spheres, and another division would give other shares.", "caution": "Some of these results are doubtful; see the notes after them.", "zero_of_the_shifts": "The blank only adds HfO₂ to HfO₂, which should shift nothing, yet its vacuum step lies 0.26 ± 0.05 V from that of the stack with no layer, for an unknown cause. So the zero of these shifts is unsure by about that much, and those from the blank were mostly more negative than the measured ones.", "threshold_shift_of_all_cells_V": {"mean": -0.475, "standard_error": 0.069, "cells": 128, "mean_from_the_stack_with_no_layer": -0.21}, "r2SCAN": {"vacuum_step_hafnia_less_silica_eV": -1.01, "slab_gap_eV": 4.081, "highest_filled_state_shares": {"O": 0.94, "Si": 0.0, "Hf": 0.06, "Gd": 0.0, "Dy": 0.0}, "lowest_empty_state_shares": {"O": 0.21, "Si": 0.02, "Hf": 0.59, "Gd": 0.14, "Dy": 0.04}, "threshold_shift_V": -0.329, "largest_force_left_eV_per_angstrom": 0.291, "dopants": {"Dy": {"effective_coordination_number": 5.03, "oxygen_bond_angstrom": 2.298, "share_of_its_oxygens_on_Si": 0.7, "share_of_its_oxygens_on_Hf": 0.2}, "Gd": {"effective_coordination_number": 5.95, "oxygen_bond_angstrom": 2.32, "share_of_its_oxygens_on_Si": 0.4, "share_of_its_oxygens_on_Hf": 0.67}}, "Si_O_Si_bridges": 41, "oxygens_on_one_Si": 14, "O_O_bonds": 0}, "structure_from_the_learned_potentials": {"cell_angstrom": [10.5, 10.5, 30.0], "elements": "O Si O O O O Si O O O Si O O O Si O O Si O Si O Si O O O Si O Si Si O Si Si O O O O Si O O O O O Si O O O O O Si Si Si Si O O O O O O O O Si O O Si Si Si O O Si O Si O Hf O O O Hf Hf Hf O O O Hf Hf O O O Hf Hf O O Hf O O O O Hf O O Hf Hf Hf O O O O O O Hf O Hf O O O O O Hf O Hf Hf O Hf O Hf O O O O O O Hf O Hf O O O O O Hf Hf O O O O O Gd Gd O Dy O O O Gd O O O Gd O Dy O Gd O O Gd", "tags": "10101111011001011011101010001011110111000010000100101010010000010110110022222221112212211212111112211222112221112121212121212121221122121211121111111111111111111111", "positions_angstrom": [[2.238, 3.679, 13.842], [9.276, 6.598, 9.133], [1.295, 10.113, 10.376], [2.996, 5.014, 5.416], [7.544, 2.938, 10.927], [5.256, 9.384, 13.029], [8.28, 3.67, 12.177], [10.284, 9.915, 12.418], [1.563, 6.036, 7.147], [8.977, 6.439, 10.725], [0.106, 0.391, 11.168], [9.256, 2.443, 7.701], [2.486, 1.594, 9.141], [9.919, 0.562, 14.714], [8.118, 1.306, 7.59], [9.117, 0.735, 10.648], [3.444, 5.716, 12.448], [5.619, 5.34, 8.687], [3.71, 0.524, 11.469], [2.758, 0.307, 10.121], [9.791, 3.711, 11.586], [3.418, 9.474, 7.67], [5.388, 3.999, 12.221], [8.483, 7.932, 8.615], [5.496, 3.898, 14.777], [4.455, 5.193, 6.119], [5.246, 6.572, 5.757], [1.819, 4.564, 6.484], [6.004, 1.453, 16.834], [4.248, 5.209, 7.777], [5.149, 0.293, 12.239], [0.605, 3.347, 10.654], [10.02, 9.95, 17.188], [9.457, 5.894, 15.385], [0.328, 7.123, 9.08], [5.75, 6.789, 12.363], [0.273, 9.946, 13.974], [1.774, 4.277, 11.234], [0.644, 3.569, 8.988], [4.739, 2.2, 7.833], [10.146, 8.079, 6.706], [4.772, 8.794, 7.095], [5.859, 7.881, 13.599], [6.522, 4.073, 8.168], [7.016, 1.912, 6.556], [3.622, 9.763, 9.273], [6.17, 6.789, 8.215], [6.484, 0.551, 11.378], [5.922, 2.996, 7.077], [5.887, 7.631, 6.842], [7.62, 1.361, 10.544], [8.675, 8.676, 7.189], [5.031, 1.586, 13.35], [8.685, 10.321, 7.238], [0.864, 1.841, 11.284], [0.257, 4.085, 6.381], [2.465, 3.141, 7.005], [0.93, 5.878, 13.321], [2.119, 8.528, 7.524], [7.323, 1.287, 9.004], [10.026, 3.853, 7.834], [3.101, 0.407, 6.937], [5.366, 3.873, 5.817], [4.934, 5.517, 11.807], [0.922, 7.451, 7.586], [5.823, 3.06, 13.446], [8.123, 5.019, 13.038], [9.201, 5.213, 8.234], [2.055, 4.883, 12.718], [5.157, 5.437, 10.217], [3.167, 1.871, 7.685], [7.318, 8.254, 6.352], [9.768, 2.478, 23.054], [8.413, 9.481, 24.515], [3.162, 5.977, 24.524], [8.412, 5.977, 24.516], [9.781, 5.976, 23.047], [7.111, 4.225, 24.153], [9.78, 9.479, 23.046], [4.515, 6.64, 18.302], [0.586, 7.581, 17.637], [5.724, 1.309, 18.462], [1.866, 7.727, 24.154], [7.118, 7.728, 24.146], [2.449, 9.375, 16.505], [8.354, 0.741, 22.564], [5.963, 2.48, 24.582], [3.04, 2.196, 17.691], [4.28, 7.712, 20.111], [3.104, 4.22, 22.573], [9.95, 2.662, 20.814], [1.858, 0.729, 24.161], [6.674, 5.847, 16.631], [4.5, 9.635, 20.881], [1.76, 5.338, 19.974], [8.438, 4.661, 18.878], [1.343, 9.454, 18.102], [0.71, 2.478, 24.584], [5.633, 4.225, 22.769], [2.387, 0.972, 20.492], [7.33, 3.048, 18.913], [4.528, 5.978, 23.052], [0.385, 4.225, 22.771], [5.973, 5.983, 24.574], [2.134, 2.662, 19.545], [8.827, 1.597, 18.458], [3.117, 7.73, 22.57], [5.632, 0.732, 22.77], [4.516, 2.479, 23.061], [4.361, 2.105, 20.872], [5.847, 0.63, 20.387], [2.455, 8.064, 19.269], [5.974, 9.476, 24.576], [7.428, 9.93, 20.084], [5.643, 7.729, 22.758], [0.682, 0.295, 19.705], [7.111, 0.73, 24.153], [0.519, 4.841, 17.878], [4.528, 9.479, 23.054], [9.06, 1.111, 16.445], [3.154, 2.48, 24.542], [8.365, 7.952, 20.416], [8.355, 4.219, 22.565], [10.354, 4.549, 19.861], [0.721, 5.981, 24.578], [9.584, 6.161, 20.804], [3.162, 9.481, 24.526], [4.312, 6.037, 21.027], [0.384, 0.732, 22.77], [3.103, 0.741, 22.575], [6.689, 6.072, 18.606], [3.046, 0.359, 18.735], [1.86, 4.225, 24.16], [8.405, 2.48, 24.533], [6.388, 7.418, 20.114], [0.395, 7.728, 22.761], [4.479, 1.54, 16.225], [8.368, 7.73, 22.56], [9.149, 0.783, 20.312], [2.004, 6.262, 18.181], [9.665, 9.374, 20.968], [0.72, 9.475, 24.577], [5.862, 4.348, 19.307], [1.782, 2.272, 16.237], [3.554, 4.112, 17.751], [3.733, 4.183, 20.195], [2.87, 1.632, 14.467], [8.321, 7.403, 18.447], [9.311, 6.832, 12.879], [1.891, 10.246, 13.949], [7.429, 7.878, 13.998], [4.703, 7.436, 14.708], [4.572, 5.489, 16.147], [7.458, 2.744, 13.406], [9.448, 3.036, 15.858], [2.419, 6.121, 16.104], [9.247, 7.801, 16.47], [0.087, 8.408, 14.512], [2.457, 8.055, 14.916], [7.286, 2.007, 20.599], [7.823, 4.415, 15.343], [7.121, 0.46, 16.223], [6.824, 2.885, 16.884], [0.668, 4.453, 15.681]]}, "structure_after_r2SCAN": {"cell_angstrom": [10.5, 10.5, 30.0], "elements": "O Si O O O O Si O O O Si O O O Si O O Si O Si O Si O O O Si O Si Si O Si Si O O O O Si O O O O O Si O O O O O Si Si Si Si O O O O O O O O Si O O Si Si Si O O Si O Si O Hf O O O Hf Hf Hf O O O Hf Hf O O O Hf Hf O O Hf O O O O Hf O O Hf Hf Hf O O O O O O Hf O Hf O O O O O Hf O Hf Hf O Hf O Hf O O O O O O Hf O Hf O O O O O Hf Hf O O O O O Gd Gd O Dy O O O Gd O O O Gd O Dy O Gd O O Gd", "tags": "10101111011001011011101010001011110111000010000100101010010000010110110022222221112212211212111112211222112221112121212121212121221122121211121111111111111111111111", "positions_angstrom": [[2.381, 3.666, 13.782], [9.276, 6.598, 9.133], [1.348, 10.126, 10.414], [2.996, 5.014, 5.416], [7.684, 3.07, 10.811], [5.392, 9.49, 12.926], [8.382, 3.771, 12.101], [10.247, 10.058, 12.403], [1.563, 6.036, 7.147], [8.987, 6.433, 10.709], [0.152, 0.465, 11.126], [9.256, 2.443, 7.701], [2.486, 1.594, 9.141], [10.639, 0.809, 14.667], [8.118, 1.306, 7.59], [9.198, 0.833, 10.547], [3.563, 5.745, 12.457], [5.619, 5.34, 8.687], [3.828, 0.628, 11.401], [2.808, 0.332, 10.137], [9.921, 3.768, 11.599], [3.418, 9.474, 7.67], [5.528, 4.058, 12.161], [8.483, 7.932, 8.615], [5.711, 4.092, 14.696], [4.455, 5.193, 6.119], [5.246, 6.572, 5.757], [1.819, 4.564, 6.484], [6.328, 1.742, 16.711], [4.248, 5.209, 7.777], [5.239, 0.43, 12.211], [0.703, 3.382, 10.644], [10.358, 10.217, 17.102], [9.704, 6.1, 15.175], [0.328, 7.123, 9.08], [5.841, 6.862, 12.307], [0.567, 10.03, 13.801], [1.924, 4.279, 11.166], [0.644, 3.569, 8.988], [4.739, 2.2, 7.833], [10.146, 8.079, 6.706], [4.772, 8.794, 7.095], [6.028, 8.018, 13.471], [6.522, 4.073, 8.168], [7.016, 1.912, 6.556], [3.622, 9.763, 9.273], [6.17, 6.789, 8.215], [6.594, 0.713, 11.397], [5.922, 2.996, 7.077], [5.887, 7.631, 6.842], [7.704, 1.475, 10.512], [8.675, 8.676, 7.189], [5.12, 1.688, 13.348], [8.685, 10.321, 7.238], [0.951, 1.879, 11.276], [0.257, 4.085, 6.381], [2.465, 3.141, 7.005], [1.053, 5.84, 13.253], [2.119, 8.528, 7.524], [7.323, 1.287, 9.004], [10.026, 3.853, 7.834], [3.101, 0.407, 6.937], [5.366, 3.873, 5.817], [5.032, 5.57, 11.793], [0.922, 7.451, 7.586], [5.943, 3.149, 13.417], [8.223, 5.131, 12.944], [9.201, 5.213, 8.234], [2.201, 4.862, 12.663], [5.167, 5.475, 10.2], [3.167, 1.871, 7.685], [7.318, 8.254, 6.352], [10.153, 2.853, 22.863], [8.798, 9.856, 24.323], [3.547, 6.352, 24.333], [8.798, 6.352, 24.325], [10.166, 6.351, 22.856], [7.496, 4.6, 23.962], [10.166, 9.854, 22.854], [4.997, 7.012, 18.118], [1.14, 7.965, 17.168], [6.155, 1.558, 18.346], [2.251, 8.102, 23.963], [7.503, 8.103, 23.954], [2.73, 10.017, 16.141], [8.739, 1.116, 22.373], [6.348, 2.855, 24.391], [3.38, 2.565, 17.596], [4.69, 8.087, 19.867], [3.49, 4.595, 22.382], [10.337, 2.994, 20.633], [2.243, 1.104, 23.97], [7.106, 6.184, 16.511], [4.84, 10.016, 20.674], [2.085, 5.665, 19.804], [8.794, 4.971, 18.769], [1.754, 9.832, 17.869], [1.096, 2.853, 24.392], [6.018, 4.6, 22.578], [2.82, 1.227, 20.316], [7.684, 3.371, 18.741], [4.914, 6.353, 22.86], [0.77, 4.6, 22.58], [6.358, 6.358, 24.383], [2.528, 2.941, 19.454], [9.203, 1.924, 18.252], [3.502, 8.105, 22.379], [6.017, 1.107, 22.578], [4.901, 2.854, 22.87], [4.774, 2.439, 20.698], [6.271, 0.98, 20.27], [2.862, 8.383, 18.952], [6.359, 9.851, 24.384], [7.834, 10.28, 19.943], [6.028, 8.104, 22.566], [1.102, 0.6, 19.494], [7.496, 1.106, 23.962], [0.758, 5.262, 17.731], [4.913, 9.854, 22.862], [9.452, 1.343, 16.3], [3.539, 2.856, 24.351], [8.734, 8.336, 20.282], [8.74, 4.594, 22.374], [10.69, 4.911, 19.736], [1.106, 6.356, 24.387], [9.96, 6.525, 20.661], [3.547, 9.856, 24.334], [4.692, 6.451, 20.832], [0.77, 1.107, 22.579], [3.488, 1.116, 22.384], [7.098, 6.403, 18.474], [3.434, 0.682, 18.52], [2.245, 4.6, 23.969], [8.79, 2.855, 24.342], [6.774, 7.805, 19.929], [0.78, 8.103, 22.57], [4.779, 1.828, 16.176], [8.753, 8.105, 22.369], [9.56, 1.137, 20.11], [2.33, 6.511, 17.979], [10.066, 9.742, 20.789], [1.106, 9.85, 24.386], [6.228, 4.683, 19.104], [1.99, 2.534, 16.317], [3.764, 4.53, 17.671], [4.113, 4.541, 20.053], [2.871, 1.492, 14.561], [8.776, 7.687, 18.368], [9.45, 6.922, 12.824], [2.173, 10.124, 13.534], [7.612, 8.009, 13.797], [4.921, 7.64, 14.646], [4.941, 5.767, 16.046], [7.585, 2.823, 13.312], [9.737, 3.226, 15.676], [2.756, 6.307, 15.935], [9.572, 7.969, 16.337], [0.321, 8.541, 14.403], [2.697, 8.274, 14.882], [7.701, 2.357, 20.419], [8.071, 4.609, 15.198], [7.489, 0.817, 16.032], [7.066, 3.216, 16.776], [0.964, 4.67, 15.479]]}, "notes_on_the_results": {"known_limit": "Where our DFT code holds a lanthanide's 4f shell in the core, it uses pslibrary's PAW files with an added f projector. That projector was set by agreement with VASP, so a repeat in VASP isn't wholly independent. "}, "run_times": ["melt and quench of 2 cells with the learned potential PET-MAD, 64 runs (164 atoms): 1,963 to 4,196 s each on 4 vCPUs (AMD EPYC, Intel Xeon).", "r²SCAN relaxation in VASP, 128 runs (164 atoms): 984 to 3,728 s each on 16 vCPUs (AMD EPYC, Intel Xeon).", "HSE06 single point in VASP, 4 runs (164 atoms): 1,331 to 1,927 s each on 16 vCPUs (AMD EPYC, Intel Xeon)."]}